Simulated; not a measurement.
{"formula": "Li4TaNb3O12", "space_group": "R3", "property": "phonon spectrum", "method": {"name": "harmonic phonons by finite displacements in r²SCAN", "program": "The DFT code for the forces and phonopy 4.13 for the interpolation, with our own scripts for the force constants and sums", "known_error": "In our tests of r²SCAN on insulators without moments, the highest optical frequency at Γ, without any longitudinal shift, was typically 1.3% from the measured one (91 crystals) and the entropy at 298 K 1.2% (62), with nine in ten within about 6 and 4%, but one soft polar mode was 30% too low."}, "notes": ["The force constants are from frozen waves at 8 distinct wavevectors, on a superlattice that is at least 20 Å across.", "The LO–TO splitting is from Born charges and ε∞ found by perturbation theory with r²SCAN.", "The sums over the modes are given whether or not the crystal survives to each temperature, and leave out anharmonicity and thermal expansion.", "An instability between the calculated wavevectors could be missed, as could a weak one to a uniform strain.", "The Debye temperature is that of a Debye spectrum with the same mean frequency, and can lie far from the usual one, which rests on the sound waves.", "The dispersion's lines are in the reciprocal axes of the conventional cell, and run from Γ up to the wave that doubles the primitive cell. A point with * is interpolated, which is least sure for the lowest branches, and can make a real mode imaginary. At ζ = 0 the longitudinal modes have their shift for that direction.", "Wavevectors q are in the reciprocal axes of the conventional cell.", "The values leave out spin–orbit coupling.", "The remaining notes are on the crystal's structure and ground state.", "In a wide-gap oxide of Ti, V, Nb, Ta, Mo or W, the gap in r²SCAN is typically 0 to 15% below the measured edge of absorption, by our tests."], "values": {"has_imaginary_modes": false, "highest_frequency_cm-1": 898, "optical_frequencies_at_gamma_cm-1": [126, 126, 142, 142, 154, 154, 171, 194, 213, 223, 223, 242, 242, 243, 246, 246, 264, 264, 267, 274, 279, 304, 319, 319, 346, 348, 350, 352, 352, 363, 363, 366, 366, 375, 375, 395, 395, 398, 398, 400, 438, 438, 453, 461, 468, 577, 577, 619, 620, 620, 626, 626, 667, 667, 870, 876, 898], "frequencies_at_zone_boundary_cm-1": {"q = (0, 0, 3/2)": [62, 62, 73, 73, 109, 128, 157, 157, 164, 164, 195, 206, 224, 224, 235, 235, 260, 260, 263, 263, 265, 267, 293, 304, 330, 330, 335, 335, 339, 340, 362, 362, 369, 369, 374, 374, 374, 376, 376, 381, 424, 424, 431, 431, 436, 440, 461, 471, 585, 585, 597, 597, 649, 649, 659, 659, 857, 861, 883, 896], "q = (0, 1/2, 1)": [93, 98, 106, 128, 133, 144, 151, 162, 170, 181, 187, 210, 220, 231, 234, 244, 246, 255, 265, 268, 280, 291, 293, 296, 299, 314, 323, 325, 330, 339, 346, 350, 363, 367, 369, 373, 376, 378, 384, 395, 396, 403, 423, 433, 446, 451, 454, 502, 564, 571, 589, 623, 626, 656, 660, 692, 855, 865, 869, 882], "q = (1/2, 0, 1/2)": [101, 107, 109, 123, 130, 137, 158, 167, 180, 184, 191, 194, 222, 224, 241, 246, 255, 257, 259, 263, 276, 281, 284, 285, 316, 319, 320, 323, 338, 343, 343, 344, 364, 369, 371, 374, 378, 382, 391, 392, 404, 408, 410, 416, 446, 452, 468, 478, 581, 592, 600, 610, 625, 633, 678, 681, 857, 865, 868, 881]}, "dispersion_cm-1": {"(ζ, 0, 0)": {"ζ = 0": [0, 0, 0, 126, 126, 142, 142, 154, 171, 194, 199, 213, 223, 224, 242, 242, 243, 246, 246, 264, 267, 274, 279, 293, 305, 319, 342, 346, 348, 350, 352, 357, 363, 366, 367, 374, 375, 395, 395, 398, 398, 400, 427, 438, 453, 459, 461, 468, 577, 619, 620, 620, 625, 626, 664, 667, 860, 869, 876, 898], "ζ = 3/4": [72, 73, 92, 116, 140, 149, 158, 165, 170, 180, 183, 203, 216, 223, 232, 235, 250, 255, 262, 264, 272, 280, 294, 298, 301, 317, 322, 333, 338, 340, 357, 359, 365, 367, 369, 371, 374, 381, 386, 387, 417, 419, 425, 426, 453, 455, 460, 474, 574, 579, 597, 620, 630, 634, 662, 681, 857, 863, 875, 890], "ζ = 3/2": [93, 98, 106, 128, 133, 144, 151, 162, 170, 181, 187, 210, 220, 231, 234, 244, 246, 255, 265, 268, 280, 291, 293, 296, 299, 314, 323, 325, 330, 339, 346, 350, 363, 367, 369, 373, 376, 378, 384, 395, 396, 403, 423, 433, 446, 451, 454, 502, 564, 571, 589, 623, 626, 656, 660, 692, 855, 865, 869, 882]}, "(ζ, ζ, 0)": {"ζ = 0": [0, 0, 0, 126, 126, 142, 142, 154, 171, 194, 199, 213, 223, 224, 242, 242, 243, 246, 246, 264, 267, 274, 279, 293, 305, 319, 342, 346, 348, 350, 352, 357, 363, 366, 367, 374, 375, 395, 395, 398, 398, 400, 427, 438, 453, 459, 461, 468, 577, 619, 620, 620, 625, 626, 664, 667, 860, 869, 876, 898], "ζ = 1/3*": [103, 106, 108, 122, 134, 140, 154, 161, 177, 185, 189, 192, 233, 236, 239, 241, 254, 258, 259, 266, 284, 286, 290, 294, 305, 311, 314, 316, 339, 343, 347, 350, 361, 363, 366, 375, 379, 385, 390, 395, 405, 411, 414, 418, 449, 453, 456, 461, 570, 586, 588, 614, 645, 664, 666, 677, 862, 863, 865, 878], "ζ = 1/2": [93, 98, 106, 128, 133, 144, 151, 162, 170, 181, 187, 210, 220, 231, 234, 244, 246, 255, 265, 268, 280, 291, 293, 296, 299, 314, 323, 325, 330, 339, 346, 350, 363, 367, 369, 373, 376, 378, 384, 395, 396, 403, 423, 433, 446, 451, 454, 502, 564, 571, 589, 623, 626, 656, 660, 692, 855, 865, 869, 882]}, "(0, 0, ζ)": {"ζ = 0": [0, 0, 0, 126, 126, 142, 142, 154, 154, 171, 194, 213, 223, 223, 242, 242, 246, 246, 264, 264, 267, 273, 279, 304, 319, 319, 345, 348, 350, 352, 352, 363, 363, 367, 367, 375, 375, 395, 395, 398, 398, 400, 419, 438, 438, 453, 461, 468, 577, 577, 620, 620, 626, 626, 667, 667, 854, 870, 876, 898], "ζ = 3/4*": [32, 33, 64, 101, 104, 152, 153, 157, 159, 159, 194, 210, 224, 224, 234, 236, 253, 257, 263, 263, 264, 271, 288, 304, 322, 322, 341, 344, 345, 349, 360, 361, 362, 367, 370, 374, 376, 381, 382, 393, 414, 414, 425, 436, 436, 450, 459, 470, 579, 580, 606, 608, 639, 640, 664, 665, 855, 866, 879, 897], "ζ = 3/2": [62, 62, 73, 73, 109, 128, 157, 157, 164, 164, 195, 206, 224, 224, 235, 235, 260, 260, 263, 263, 265, 267, 293, 304, 330, 330, 335, 335, 339, 340, 362, 362, 369, 369, 374, 374, 374, 376, 376, 381, 424, 424, 431, 431, 436, 440, 461, 471, 585, 585, 597, 597, 649, 649, 659, 659, 857, 861, 883, 896]}}, "density_of_states": {"bin_width_cm-1": 50, "percent_of_modes": [0, 3, 7, 9, 8, 12, 12, 15, 8, 5, 0, 5, 5, 4, 0, 0, 0, 7]}, "mean_frequency_cm-1": 374, "mean_frequency_by_element_cm-1": {"Li": 332, "Ta": 175, "Nb": 250, "O": 436}, "debye_temperature_of_the_mean_frequency_K": 718, "widest_gap_cm-1": 162, "branch_groups": [{"branches": 48, "range_cm-1": [0, 502], "kinetic_energy_percent": {"O": 52, "Li": 25, "Nb": 17}}, {"branches": 8, "range_cm-1": [564, 692], "kinetic_energy_percent": {"O": 90}}, {"branches": 4, "range_cm-1": [854, 898], "kinetic_energy_percent": {"O": 93}}], "zero_point_energy_meV_per_atom": 69.6, "vibrational_free_energy_meV_per_atom": {"50 K": 70, "100 K": 69, "200 K": 61, "298 K": 47, "600 K": -33, "1000 K": -194}, "vibrational_entropy_J_per_K_mol_atoms": {"50 K": 0.7, "100 K": 3.3, "200 K": 10.7, "298 K": 17.5, "600 K": 32.3, "1000 K": 44.4}, "isochoric_heat_capacity_J_per_K_mol_atoms": {"50 K": 1.8, "100 K": 6.7, "200 K": 14.7, "298 K": 18.8, "600 K": 23.0, "1000 K": 24.2}, "isochoric_specific_heat_at_298_K_J_per_g_K": 0.554, "mean_on_site_force_constant_N_per_m": {"Li": 48, "Ta": 538, "Nb": 503, "O": 220}, "rms_displacement_along_one_axis_at_298_K_Å": {"Li": 0.12, "Ta": 0.058, "Nb": 0.06, "O": 0.079}, "rms_displacement_along_one_axis_at_0_K_Å": {"Li": 0.089, "Ta": 0.027, "Nb": 0.032, "O": 0.056}, "rms_displacement_by_axis_at_298_K_Å": {"Li": {"c": 0.133, "perpendicular to c": 0.113}, "Ta": {"c": 0.055, "perpendicular to c": 0.059}, "Nb": {"c": 0.057, "perpendicular to c": 0.061}, "O": {"c": 0.08, "perpendicular to c": 0.078}}}, "structure": {"cell": {"a": 5.137, "c": 27.725}, "sites": [["Li", "3a", 0, 0, 0], ["Li", "3a", 0, 0, 0.248], ["Li", "3a", 0, 0, 0.4984], ["Li", "3a", 0, 0, 0.7486], ["Ta", "3a", 0, 0, 0.3573], ["Nb", "3a", 0, 0, 0.1076], ["Nb", "3a", 0, 0, 0.6077], ["Nb", "3a", 0, 0, 0.8577], ["O", "9b", 0.0099, 0.3783, 0.4732], ["O", "9b", 0.0105, 0.6318, 0.723], ["O", "9b", 0.0101, 0.6316, 0.2232], ["O", "9b", 0.0108, 0.3799, 0.9732]], "relaxed_in": "r²SCAN", "starting_structure": "an ordered model of a disordered alloy, made by putting other elements into a structure from the Materials Project or the Crystallography Open Database and relaxing it with the learned potential PET-OMat"}, "ground_state": {"method": "r²SCAN", "program": "dft", "energy_above_hull_meV_per_atom": 1, "magnetic_order": "none"}, "notes_on_the_results": {"notes": ["The optical frequencies at Γ are without the shift of the longitudinal modes, which takes none above the highest.", "The zone's boundary is listed only where a wave doubles the cell. The softest mode there has 50% of its kinetic energy on Ta, 24% on Nb and 23% on O, and moves the atoms mostly perpendicular to c."]}, "run_times": {"this_property": ["r²SCAN single point (20 atoms, 128 k-points): 22 s on 4 vCPUs (Intel Xeon).", "r²SCAN single point, 420 runs: from 9 s (20 atoms, 128 k-points) to 84 s (80 atoms, 32 k-points) on 16 vCPUs, summing to 5.0 h.", "r²SCAN DFPT permittivity and Born charges with their ground state (20 atoms, 49 k-points, further k-points of its own for the field's response): 18 s on 16 vCPUs (AMD EPYC).", "phonopy, phonon spectrum and thermal properties from given force constants (20 atoms): 37 s on 4 vCPUs (Intel Xeon).", "phonopy, phonon density of states from given force constants (20 atoms): 16 s on 4 vCPUs (Intel Xeon).", "phonopy, phonon dispersion from given force constants (20 atoms): 3 s on 4 vCPUs (Intel Xeon).", "Together these used 80 vCPU-hours."]}}